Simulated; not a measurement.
{"material": "amorphous Hf₀.₉Sc₀.₁O₁.₉₅ on monolayer MoS₂", "family": "amorphous insulators on monolayer channels", "design": {"channel": "MoS2", "host": "Hf", "guest": "Sc", "share": 0.1, "nitrogen": 0}, "what": "one cell of amorphous Hf₀.₉Sc₀.₁O₁.₉₅", "formula": "Hf32Sc4O70", "method": "Quenched from the melt with the learned potential PET-MAD, which also gave the vibrations, and relaxed with its cell in r²SCAN (our DFT code). The gap with vibrations is from one snapshot, so its difference from the gap at rest is noisy. A gap is at Γ. It passes over one filled level for every 20 anions, and up to as many empty ones that are spread over fewer than ten atoms. The optical permittivity is from r²SCAN in VASP.", "check_against_measurements": {"summary": "This method failed its check, against 20 barriers for holes by photoemission on MoS₂ and WS₂ of one or more layers. A change of insulator was 1.31 eV off (root mean square), where 0.5 was allowed and predicting no change gives 1.28. The values were 1.0 eV off, and the worst, one each of TiO₂ and ZnO, 2.5 eV. Three changes of channel on silica were 0.95 eV off, against 0.57. Six conduction edges by internal photoemission were from 0.4 eV too low to 1.4 eV too high. These figures are from before hydrogen was tethered to the anions in the melt. The channel's gap, which the barrier for electrons subtracts, is unchecked, as are the density, the permittivity and the bonds.", "properties": {}}, "caveats": ["By our own rule, a cell is partly crystallised if its cations' strongest Bragg peak is over half a perfect crystal's. Glassy ones have 0.15 to 0.4 of it, and some lie between.", "The hybrid's gaps of these glasses can miss those of real films by about 2 eV either way. Silica's is 9.9 eV against a measured 8.9 (Afanas'ev and Stesmans, 2000)."], "quench_ps": 13.8, "partly_crystallised": false, "density_g_cm3": 8.14, "optical_permittivity_zz": 3.885, "gap_ev": {"r2scan": 4.437, "hse06": 5.516, "dielectric_dependent_pbe0": 6.347, "dielectric_dependent_pbe0_with_vibrations": 5.912}, "cations": {"Hf": {"anions_around": 6.188, "median_bond_angstrom": 2.097}, "Sc": {"anions_around": 6.0, "median_bond_angstrom": 2.133}}, "largest_force_left_ev_angstrom": 0.046, "structure_from_learned_potential": {"lattice_angstrom": [[11.265, 0.0, 0.0], [0.0, 11.265, 0.0], [0.0, 0.0, 11.265]], "sites_fractional": [["O", 0.1221, 0.2028, 0.2932], ["O", 0.9022, 0.5062, 0.603], ["O", 0.4229, 0.855, 0.0325], ["O", 0.1512, 0.8962, 0.6725], ["O", 0.1936, 0.0255, 0.1147], ["O", 0.6271, 0.7506, 0.4545], ["Sc", 0.7222, 0.083, 0.5367], ["Sc", 0.5426, 0.8417, 0.5934], ["Hf", 0.1183, 0.0748, 0.7235], ["O", 0.9696, 0.275, 0.5074], ["Hf", 0.0342, 0.89, 0.5224], ["O", 0.6354, 0.755, 0.0429], ["O", 0.0796, 0.8109, 0.2019], ["Hf", 0.4807, 0.2719, 0.5414], ["Hf", 0.8426, 0.0883, 0.862], ["O", 0.1043, 0.0697, 0.5285], ["Hf", 0.3712, 0.4564, 0.9334], ["O", 0.6237, 0.0292, 0.0951], ["O", 0.8022, 0.6639, 0.3178], ["O", 0.3257, 0.0377, 0.3163], ["Hf", 0.2346, 0.8952, 0.236], ["Hf", 0.7758, 0.8327, 0.4037], ["Hf", 0.7267, 0.6453, 0.1623], ["O", 0.3902, 0.8843, 0.5351], ["O", 0.6864, 0.2477, 0.1757], ["O", 0.9397, 0.9884, 0.0031], ["Hf", 0.9331, 0.8653, 0.1286], ["O", 0.3907, 0.4932, 0.7577], ["O", 0.5238, 0.8999, 0.7844], ["O", 0.9884, 0.4252, 0.0332], ["Hf", 0.0524, 0.6012, 0.9912], ["O", 0.5022, 0.2415, 0.7217], ["O", 0.1568, 0.0796, 0.8946], ["O", 0.1132, 0.5662, 0.1623], ["Sc", 0.746, 0.0531, 0.2376], ["O", 0.2901, 0.2884, 0.8945], ["Hf", 0.1016, 0.7493, 0.762], ["O", 0.3276, 0.1973, 0.4792], ["O", 0.4979, 0.2729, 0.3463], ["Hf", 0.8414, 0.5332, 0.7601], ["O", 0.8029, 0.1774, 0.3665], ["O", 0.2461, 0.3922, 0.2739], ["O", 0.9525, 0.7816, 0.4095], ["Hf", 0.1026, 0.3316, 0.8947], ["Hf", 0.8129, 0.8275, 0.7436], ["Hf", 0.6534, 0.3057, 0.8034], ["Hf", 0.2899, 0.1391, 0.9942], ["O", 0.4906, 0.6635, 0.6123], ["O", 0.6624, 0.4609, 0.7191], ["O", 0.7326, 0.8921, 0.6029], ["Hf", 0.4583, 0.69, 0.0903], ["O", 0.6552, 0.2536, 0.5185], ["Hf", 0.5742, 0.9087, 0.967], ["Hf", 0.0404, 0.3926, 0.6137], ["O", 0.3951, 0.203, 0.1333], ["O", 0.2034, 0.6486, 0.6755], ["O", 0.3729, 0.5952, 0.4146], ["O", 0.1418, 0.6238, 0.3828], ["O", 0.5467, 0.0538, 0.5876], ["O", 0.7454, 0.4809, 0.1143], ["O", 0.957, 0.7796, 0.6482], ["O", 0.671, 0.4761, 0.385], ["Hf", 0.5505, 0.593, 0.4289], ["Hf", 0.5604, 0.1975, 0.0584], ["O", 0.4859, 0.6055, 0.9299], ["O", 0.7174, 0.2025, 0.9536], ["O", 0.1538, 0.2564, 0.0656], ["O", 0.4739, 0.4421, 0.5351], ["O", 0.5307, 0.3412, 0.9471], ["O", 0.7971, 0.4021, 0.8796], ["Hf", 0.2697, 0.576, 0.2712], ["Sc", 0.5508, 0.5921, 0.7621], ["O", 0.9407, 0.6702, 0.8462], ["O", 0.7806, 0.8671, 0.2182], ["O", 0.2023, 0.4277, 0.5627], ["O", 0.9462, 0.0276, 0.2297], ["O", 0.3614, 0.5349, 0.105], ["O", 0.7188, 0.6817, 0.7576], ["Hf", 0.9821, 0.1462, 0.3976], ["O", 0.5583, 0.6395, 0.2375], ["O", 0.955, 0.2111, 0.9422], ["Hf", 0.9919, 0.6359, 0.2977], ["O", 0.2993, 0.0751, 0.6812], ["Hf", 0.2874, 0.0131, 0.4948], ["O", 0.8955, 0.995, 0.4762], ["O", 0.9102, 0.6832, 0.1026], ["O", 0.3246, 0.7444, 0.2143], ["O", 0.6775, 0.9871, 0.3827], ["O", 0.7486, 0.1655, 0.7284], ["Hf", 0.3232, 0.5474, 0.5957], ["Hf", 0.0328, 0.1198, 0.0933], ["Hf", 0.3182, 0.2255, 0.3008], ["Hf", 0.072, 0.3759, 0.2034], ["O", 0.7474, 0.9332, 0.8766], ["Hf", 0.8232, 0.3394, 0.0471], ["O", 0.4608, 0.0876, 0.9291], ["O", 0.9475, 0.0043, 0.7456], ["O", 0.143, 0.7396, 0.9335], ["O", 0.0113, 0.451, 0.792], ["O", 0.1906, 0.4908, 0.9349], ["O", 0.9637, 0.4611, 0.3077], ["Hf", 0.4609, 0.064, 0.7404], ["O", 0.0892, 0.2512, 0.7277], ["Hf", 0.6753, 0.3106, 0.3497], ["O", 0.9325, 0.2535, 0.1709], ["O", 0.1752, 0.8926, 0.4066]]}, "structure_after_r2scan": {"lattice_angstrom": [[11.322, 0.289, 0.146], [0.289, 11.344, -0.149], [0.146, -0.149, 11.147]], "sites_fractional": [["O", 0.1257, 0.21, 0.3024], ["O", 0.9007, 0.5074, 0.6116], ["O", 0.4259, 0.8573, 0.0335], ["O", 0.1535, 0.8992, 0.6801], ["O", 0.1953, 0.0189, 0.109], ["O", 0.6221, 0.7517, 0.446], ["Sc", 0.7248, 0.0805, 0.5389], ["Sc", 0.5429, 0.8403, 0.5906], ["Hf", 0.1259, 0.0834, 0.7225], ["O", 0.9721, 0.281, 0.5152], ["Hf", 0.0324, 0.8997, 0.5294], ["O", 0.6376, 0.7536, 0.0369], ["O", 0.0807, 0.8075, 0.2102], ["Hf", 0.4726, 0.2781, 0.5444], ["Hf", 0.8453, 0.0832, 0.8605], ["O", 0.1106, 0.0743, 0.5319], ["Hf", 0.3714, 0.4541, 0.9296], ["O", 0.6306, 0.0305, 0.0974], ["O", 0.8041, 0.6627, 0.3179], ["O", 0.3214, 0.0361, 0.3122], ["Hf", 0.2318, 0.8935, 0.2358], ["Hf", 0.7745, 0.8266, 0.4027], ["Hf", 0.7328, 0.6521, 0.1583], ["O", 0.3947, 0.88, 0.5217], ["O", 0.6856, 0.2604, 0.1726], ["O", 0.9409, 0.9903, 0.9942], ["Hf", 0.9558, 0.8509, 0.1042], ["O", 0.3819, 0.4955, 0.7532], ["O", 0.5319, 0.8989, 0.7846], ["O", 0.9867, 0.4215, 0.0385], ["Hf", 0.0366, 0.5856, 0.9793], ["O", 0.4999, 0.2408, 0.7221], ["O", 0.1558, 0.0961, 0.8982], ["O", 0.1117, 0.5616, 0.1589], ["Sc", 0.7627, 0.0429, 0.2323], ["O", 0.296, 0.2845, 0.9008], ["Hf", 0.0918, 0.7668, 0.7735], ["O", 0.3287, 0.1953, 0.4848], ["O", 0.4941, 0.2735, 0.3483], ["Hf", 0.8278, 0.5265, 0.7669], ["O", 0.8046, 0.1789, 0.3624], ["O", 0.2474, 0.3923, 0.2722], ["O", 0.9499, 0.7847, 0.4232], ["Hf", 0.1077, 0.3265, 0.9006], ["Hf", 0.8003, 0.8081, 0.7443], ["Hf", 0.6517, 0.2998, 0.8038], ["Hf", 0.295, 0.1362, 0.9995], ["O", 0.482, 0.6656, 0.6052], ["O", 0.6592, 0.4512, 0.7188], ["O", 0.7393, 0.8787, 0.5938], ["Hf", 0.4621, 0.6889, 0.086], ["O", 0.6463, 0.2477, 0.5208], ["Hf", 0.5759, 0.9101, 0.9687], ["Hf", 0.0442, 0.3976, 0.6186], ["O", 0.3948, 0.1985, 0.1371], ["O", 0.1965, 0.6526, 0.6976], ["O", 0.3703, 0.5919, 0.4068], ["O", 0.1432, 0.6286, 0.385], ["O", 0.5521, 0.0412, 0.5871], ["O", 0.7518, 0.4894, 0.1043], ["O", 0.9598, 0.7931, 0.6589], ["O", 0.6676, 0.4735, 0.3851], ["Hf", 0.5455, 0.5978, 0.422], ["Hf", 0.5631, 0.1981, 0.0636], ["O", 0.4837, 0.6025, 0.9231], ["O", 0.7178, 0.1989, 0.953], ["O", 0.1542, 0.253, 0.07], ["O", 0.4683, 0.4461, 0.5372], ["O", 0.5286, 0.3378, 0.9488], ["O", 0.7947, 0.3896, 0.8767], ["Hf", 0.2673, 0.5734, 0.2635], ["Sc", 0.5405, 0.5853, 0.7506], ["O", 0.9148, 0.6726, 0.8426], ["O", 0.8025, 0.8612, 0.2071], ["O", 0.2007, 0.4373, 0.5599], ["O", 0.9564, 0.0267, 0.2214], ["O", 0.3671, 0.5341, 0.1004], ["O", 0.7022, 0.6723, 0.7477], ["Hf", 0.9818, 0.1537, 0.399], ["O", 0.5615, 0.6418, 0.2323], ["O", 0.9523, 0.2122, 0.9408], ["Hf", 0.9946, 0.64, 0.3012], ["O", 0.3076, 0.0678, 0.6834], ["Hf", 0.2905, 0.0121, 0.4912], ["O", 0.9017, 0.0124, 0.4835], ["O", 0.9133, 0.6741, 0.1019], ["O", 0.3233, 0.7413, 0.2095], ["O", 0.6887, 0.9861, 0.3782], ["O", 0.7412, 0.1524, 0.7256], ["Hf", 0.3153, 0.5564, 0.5909], ["Hf", 0.0341, 0.1167, 0.086], ["Hf", 0.3155, 0.2253, 0.3066], ["Hf", 0.0729, 0.376, 0.2083], ["O", 0.7529, 0.9291, 0.8724], ["Hf", 0.8234, 0.335, 0.0484], ["O", 0.4696, 0.0864, 0.932], ["O", 0.9599, 0.0281, 0.7349], ["O", 0.0869, 0.7591, 0.9573], ["O", 0.0089, 0.4603, 0.81], ["O", 0.1905, 0.488, 0.9361], ["O", 0.9713, 0.4683, 0.3206], ["Hf", 0.4679, 0.0658, 0.7409], ["O", 0.1022, 0.2622, 0.7275], ["Hf", 0.6696, 0.3076, 0.3531], ["O", 0.9357, 0.2552, 0.1748], ["O", 0.1752, 0.894, 0.4093]]}, "run_times": ["r²SCAN and HSE06 on the channel in our DFT code, 2 runs (3 to 12 atoms): 8 to 30 s each on 16 vCPUs (AMD EPYC, Intel Xeon).", "melt, quench and vibrations of the glass with PET-MAD, 6 runs (106 atoms): 2,211 to 2,326 s each on 4 vCPUs (AMD EPYC).", "r²SCAN relaxation of the glass in our DFT code, 6 runs (106 atoms): 157 to 809 s each on 16 vCPUs (AMD EPYC, Intel Xeon).", "levels of the glass in our DFT code, once with HSE06 and twice with dielectric-dependent PBE0, 6 runs (106 atoms): 526 to 819 s each on 16 vCPUs (AMD EPYC, Intel Xeon).", "melt and quench of the film with PET-MAD, 16 runs (124 atoms): 1,875 to 2,293 s each on 4 vCPUs (AMD EPYC).", "relaxation of the sheet on the film with PET-MAD and D3, 16 runs (160 atoms): 448 to 923 s each on 4 vCPUs (AMD EPYC).", "r²SCAN+rVV10 relaxation of the stack in our DFT code, 16 runs (160 atoms): 98 to 421 s each on 16 vCPUs (AMD EPYC, Intel Xeon)."]}